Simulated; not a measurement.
{"formula": "RbGdCdTe3", "space_group": "Cmcm", "property": "band gap", "method": {"name": "HSE06, without phonons or spin–orbit coupling, but for the values that name the coupling", "program": "dft", "known_error": "In our tests on 150 semiconductors to which it gave 1 to 4 eV, HSE06 missed the measured gap by 0.3 eV on average, and was up to about 1 eV too narrow in ionic ones."}, "notes": ["Whether the gap is direct is judged in the zone of the magnetic cell, which is twice as large as the crystal's primitive cell and folds its bands.", "That is with the moments along c, and is only an estimate, since a magnet's band edges may be other states in the two methods.", "The remaining notes are on the crystal's structure and ground state.", "r²SCAN+rVV10 can choose the wrong magnetic order, or give one to a crystal that really has none."], "caution": "The crystal's structure or ground state is in some doubt; see the notes after the results.", "values": {"band_gap_eV": 2.22, "gap_type": "indirect", "least_direct_gap_eV": 2.27, "band_gap_with_spin_orbit_eV": 1.86}, "structure": {"cell": {"a": 4.511, "b": 15.987, "c": 11.807}, "sites": [["Rb", "4c", 0, 0.2486, 0.25], ["Gd", "4a", 0, 0, 0], ["Cd", "4c", 0, 0.5385, 0.25], ["Te", "4c", 0, 0.9286, 0.25], ["Te", "8f", 0, 0.3689, 0.5498]], "relaxed_in": "r²SCAN+rVV10", "starting_structure": "a calculated one, made by putting other elements into a structure from the Materials Project or the Crystallography Open Database and relaxing it with the learned potential PET-OMat"}, "ground_state": {"method": "r²SCAN+rVV10", "program": "dft", "energy_above_hull_meV_per_atom": 0, "band_gap_eV": 1.8, "band_gap_with_spin_orbit_eV": 1.45, "magnetic_order": "antiferromagnetic"}, "notes_on_the_results": {"notes": ["The gap with spin–orbit coupling is HSE06's, less the 0.36 eV that the coupling takes from the gap in r²SCAN+rVV10 on this structure.", "The remaining notes are on the crystal's structure and ground state.", "The ground state's band edges weren't searched for again with spin–orbit coupling, so its gap with that may be too wide."]}, "run_times": {"this_property": ["HSE06 single point with band energies (24 atoms, 8 k-points, bands at 5 k-points, spin-polarised): 1.8 min on 32 vCPUs (AMD EPYC).", "PBEsol+U single point (24 atoms, 4 k-points, spin-polarised): 19 s on 4 vCPUs (Intel Xeon 6975P-C).", "HSE06 single point (24 atoms, 8 k-points, spin-polarised): 38 s on 32 vCPUs (AMD EPYC).", "Together these used 80 vCPU-minutes."]}}